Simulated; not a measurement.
{"formula": "Sm2Ti2O5S2", "space_group": "I4/mmm", "property": "the band gap in LAK, TASK, mTASK or HLE17, semilocal stand-ins for a hybrid", "method": {"name": "a meta-GGA made for gaps, starting from the crystal as relaxed in r²SCAN", "program": "VASP 6.6.1", "settings": {"functional": "TASK"}, "run_in": "TASK", "in_general": "Each meta-GGA is self-consistent on the ground state's structure and magnetic order, without spin–orbit coupling. Against measured gaps, our mean signed errors for s–p semiconductors and for insulators over 4.5 eV were: TASK +0.1 and −0.5 eV, mTASK +0.4 and +0.5, LAK −0.2 and −2.4, HLE17 −0.3 and −1.7, and r²SCAN −0.6 and −2.5. All were low for oxides with empty d shells, and TASK averaged −0.7 in oxides and fluorides. VASP gives the levels, and our own scripts find the band edges. Any check in GPAW calls Libxc through a wrapper of our own for LAK and HLE17, and makes some of its PAW files afresh.", "caveats": ["Our PAW files hold the 4f electrons of Sm in the core, as those of a trivalent ion, so its 4f moments and levels are left out unless a method treats that shell by name."]}, "values": {"band_gap_in_TASK_in_eV": 1.47, "excess_of_the_least_direct_gap_over_the_band_gap_in_TASK_in_eV": 0}, "structure": {"cell": {"a": 3.816, "c": 23.136}, "sites": [["Sm", "4e", 0, 0, 0.3344], ["Ti", "4e", 0, 0, 0.0776], ["O", "2a", 0, 0, 0], ["O", "8g", 0, 0.5, 0.0972], ["S", "4e", 0, 0, 0.2038]], "relaxed_in": "r²SCAN", "starting_structure": "a measured one from the Crystallography Open Database"}, "notes_on_the_results": {"notes": ["Band gap in TASK, by VASP, on the structure that r²SCAN gave: 1.47 eV, direct, at Γ.", "Band gap in r²SCAN itself, by our DFT code in the ground state: 1.15 eV, direct, at Γ."]}, "run_times": {"this_calculation": ["VASP, TASK ground state and band-edge search (11 atoms, 49 k-points): 2.8 min on 16 vCPUs (Intel Xeon)."]}}